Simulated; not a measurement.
{"formula": "AmSeS", "space_group": "P2_1/c", "property": "Bader charges", "method": {"name": "r²SCAN, with Bader's analysis of the density", "program": "our DFT code", "known_error": "In our tests on over 100 crystals, our DFT code's and VASP's mean charges of an element differed by 0.01 e in the median, and by about 0.3 e at most, in perchlorates, where our DFT code's match a calculation with all the electrons."}, "notes": ["A Bader charge is not an oxidation state: in a salt it's usually smaller, and in an alloy it also counts how the atoms share the space.", "Our own script averages the atoms' charges, and gives any maximum of the density on a bond between two like atoms of a non-metal or metalloid to those atoms.", "Electrons between the atoms, as in an electride, count as an atom's unless the density has a maximum there.", "The values leave out spin–orbit coupling.", "The remaining notes are on the crystal's structure and ground state.", "One compound that might be among its lowest competing phases, Am₁₀Se₁₉ (structure by analogy, space group P4_2/n, with 58 atoms in its primitive cell), went uncalculated, so the energy above the hull may be too low.", "Nearly all the compounds of Am from which the hull is built are copies of like elements' compounds, so a missing competing phase is likelier than usual.", "A partly filled 5f shell has several states in r²SCAN, and a calculation can end in one that is up to 0.1 eV per atom above the lowest, with another gap and another ranking of the magnetic orders. In our tests against measurement, r²SCAN bound trivalent americium too weakly, by about 0.8 eV for each Am atom, and tetravalent by 0.4. So it can make americium divalent where it really isn't.", "The ground state's moments on americium are the spins alone, without the orbital moments that spin–orbit coupling brings. In trivalent americium, the usual kind, the orbital moment cancels the spin, so americium may really have no moment.", "r²SCAN puts the filled 5f levels of americium too high and the empty ones too low, which can close a gap, and then makes its magnetic order unreliable.", "r²SCAN can give a metal moments that are too large, or that the real one lacks, and can choose the wrong order."], "values": {"mean_charges_e": {"Am": 1.66, "Se": -0.44, "S": -1.21}, "mean_basin_volumes_Å3": {"Am": 19.7, "Se": 23.0, "S": 24.9}}, "structure": {"cell": {"a": 8.386, "b": 4.029, "c": 8.008, "beta": 90.06}, "sites": [["Am", "4e", 0.2024, 0.2405, 0.3727], ["Se", "4e", 0.4991, 0.7069, 0.3789], ["S", "4e", 0.1353, 0.7451, 0.1242]], "relaxed_in": "r²SCAN", "starting_structure": "a guess, made by putting other elements into another crystal's structure, with its cell estimated from like compounds, by learned potentials and a fit to DFT's volumes"}, "ground_state": {"method": "r²SCAN", "program": "our DFT code", "energy_above_hull_meV_per_atom": 0, "magnetic_order": "ferromagnetic"}, "run_times": {"this_property": ["Our DFT code, r²SCAN single point with Bader charges (12 atoms, 330 k-points, spin-polarised): 82 s on 16 vCPUs (Intel Xeon)."]}}